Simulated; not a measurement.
{"formula": "Tl2S3", "space_group": "Cmc2_1", "property": "spin–orbit splittings at the band edges", "method": {"name": "r²SCAN with spin–orbit coupling", "program": "dft", "known_error": "In our tests on 11 semiconductors with no atom heavier than tellurium, r²SCAN's split-off energies were typically 5% under the measured ones (in Carrier and Wei, arXiv:cond-mat/0403409), while its gaps are usually too narrow, and its spin splittings have had only one test against measurement (Sakano et al., arXiv:1205.3005)."}, "notes": ["The bands, and so the gap, were made self-consistent with spin–orbit coupling, with no atom moved.", "Coordinates of k are in the reciprocal axes of the conventional cell.", "The remaining notes are on the crystal's structure and ground state.", "Without spin–orbit coupling, a narrow gap in r²SCAN+rVV10 of a compound of Sb, Te, Hg or Tl can be too wide as well as too narrow."], "structure": {"cell": {"a": 6.942, "b": 10.314, "c": 7.269}, "sites": [["Tl", "4a", 0, 0.0722, 0], ["Tl", "4a", 0, 0.4074, 0.1892], ["S", "4a", 0, 0.2806, 0.6382], ["S", "8b", 0.2357, 0.3176, 0.8079]], "relaxed_in": "r²SCAN+rVV10", "starting_structure": "a calculated one, made by putting other elements into a structure from the Materials Project or the Crystallography Open Database and relaxing it with the learned potential PET-OMat"}, "values": {"r²SCAN_gap_without_the_coupling_eV": 0.9, "r²SCAN_gap_with_the_coupling_eV": 0.81, "valence_top_at": "near k = (0, 0.92, 0.25)", "conduction_bottom_at": "zone-boundary point k = (0, 1, 0)", "valence_spin_splitting_meV": 3, "conduction_spin_splitting_meV": 0, "conduction_spin_splitting_coefficient_α_eV_Å": 0.17}, "ground_state": {"method": "r²SCAN+rVV10", "program": "dft", "energy_above_hull_meV_per_atom": 14, "magnetic_order": "none"}, "notes_on_the_results": {"notes": ["Without the coupling, neither edge is a threefold level that lies clear of the other bands, so no split-off energy is given.", "Spins at the valence edge: the band's two branches lie 3.0 meV apart. The edge is a valley away from the k-points at which time reversal makes them meet, so it has no linear coefficient. Of such points the band comes nearest to the edge at the zone-boundary point k = (0, 1, 0), 53 meV lower, near which its branches part by 2αk, with α of 0.12 eV Å along [1 0 0] and next to nothing across it.", "Spins at the conduction edge: the band's two branches lie within 1 meV of each other. Near the zone-boundary point k = (0, 1, 0) they part by 2αk, with a linear coefficient α of 0.17 eV Å along [1 0 0] and next to nothing across it. The spins keep mostly to one axis, along [0 1 0]. Their component along it makes up 99% of their squared length, with each direction of k weighted by its splitting squared. Rashba's pattern makes up 58% of the spins' squared length, with the same weights."]}, "run_times": {"this_property": ["r²SCAN single point, 2 runs (10 atoms): 5 s (48 k-points) and 13 s (144 k-points) on 4 vCPUs (Intel Xeon 6975P-C).", "r²SCAN single point with band energies, 3 runs (10 atoms, 96 k-points): from 10 s (bands at 11 k-points) to 19 s (bands at 107 k-points) on 4 vCPUs, summing to 41 s.", "r²SCAN+SOC single point with band energies (10 atoms, 60 k-points, with a search for the band edges over many further k-points): 53 s on 16 vCPUs (Intel Xeon).", "Together these used 18 vCPU-minutes."]}}